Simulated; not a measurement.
{"formula": "CaYNi2", "space_group": "Amm2", "property": "electric field gradients and quadrupole couplings", "method": {"name": "r²SCAN", "program": "our DFT code", "known_error": "In our tests on 74 crystals, 83 quadrupole couplings of various elements lay typically 10% from the measured ones, and within 25% four times in five, though small ones can be far off."}, "notes": ["The gradients are for atoms at rest. Vzz is the tensor's principal value of largest size. A coupling is the size of eQVzz/h, for the isotope's tabulated quadrupole moment Q (Stone, IAEA, INDC(NDS)-0833, 2021). A site's number counts its element's sites in the structure's order."], "caution": "Some of these results are doubtful; see the notes after them.", "values": {"sites": {"Ca": {"Vzz_1e21_V_per_m2": 0.96, "asymmetry": 0.02, "Vzz_axis": "along a", "isotope": "43Ca", "quadrupole_coupling_size_MHz": 0.943, "highest_NQR_line_MHz": 0.202}, "Y": {"Vzz_1e21_V_per_m2": -5.06, "asymmetry": 0.5}, "Ni1": {"Vzz_1e21_V_per_m2": 2.13, "asymmetry": 0.33, "isotope": "61Ni", "quadrupole_coupling_size_MHz": 8.33, "highest_NQR_line_MHz": 4.24}, "Ni2": {"Vzz_1e21_V_per_m2": 1.59, "asymmetry": 0.41, "isotope": "61Ni", "quadrupole_coupling_size_MHz": 6.22, "highest_NQR_line_MHz": 3.2}}}, "structure": {"cell": {"a": 3.986, "b": 3.967, "c": 10.545}, "sites": [["Ca", "2a", 0, 0, 0], ["Y", "2b", 0.5, 0, 0.2812], ["Ni", "2a", 0, 0, 0.7097], ["Ni", "2b", 0.5, 0, 0.5918]], "relaxed_in": "r²SCAN", "starting_structure": "a calculated one from the Alexandria database"}, "ground_state": {"method": "r²SCAN", "program": "our DFT code", "energy_above_hull_meV_per_atom": 76, "magnetic_order": "none"}, "notes_on_the_results": {"notes": ["The gradient at Ni1 and Ni2 is less sure than the known error says. In our repeats of gradients over 0.3 × 10²¹ V/m² that passed our other checks, our DFT code's and VASP's sizes differed by over a quarter at 17 of 48 sites of Ni and 12 of 44 of Ir, against 4% of all others.", "At Y, Ni1 and Ni2, a coarser mesh of k-points may change the gradient by up to a quarter, or by 0.04 × 10²¹ V/m² where it is small."]}, "run_times": {"this_property": ["Our DFT code, r²SCAN single point with electric field gradients, 2 runs (4 atoms): 19 s (5,040 k-points) and 48 s (12,348 k-points) on 16 vCPUs (AMD EPYC)."]}}